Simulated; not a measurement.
{"series": "O K edges: added H atoms in amorphous In–Ga–Zn oxide (In:Ga:Zn = 5:1:3)", "what_changes": "the site", "about": "These values are gathered from the members' own records, and the series may have further members that aren't given here. A pair of members is compared in the methods that have both. The methods disagree on it if two put it in opposite orders, each by more than any stated margin, and it's otherwise too close to tell if one is within that margin. Signs are counted likewise. A percentage is null where the mean size is within the margin. Agreement between methods doesn't show that they're right.", "quantities": [{"quantity": "the edge of a hydroxyl's O at charge +1, in eV", "methods_and_checks": ["Plane-wave PAW DFT in VASP 6.6.1, with the potentials In_d, Ga_d_GW, Zn, O and H, at 450 eV, in a periodic amorphous cell of about 72 metal atoms, made self-consistent at the one k-point (¼, ¼, ¼). Each run begins with a rough one in PBEsol, which in a charged cell gives a BRMIX warning, as it starts from neutral atoms. Every run is a single point at a structure that r²SCAN relaxed in our DFT code, in a cell that a learned potential had quenched. A defect's structure is a minimum from a search about one site. It needn't be the lowest there, nor its charge the stable one. The cell has one defect for about 100 O, and a uniform background cancels any charge. Its O are matched to the perfect film's by the least movement, which also names any vacant site, and a distance from the defect is from the nearest of that site and its H. The O K edge is the absorption of X-rays by one O's 1s electron, in the dipole approximation, as the mean of three polarisations. The cell is made self-consistent, without spin, with a whole 1s electron or half of one taken from that O and from the cell, in the meta-GGA r²SCAN or LAK. With that density held, the empty levels are found at four special k-points. A line's energy is its level, plus the cost in total energy of the whole hole in the same functional, plus one constant for each method, which puts crystalline ZnO's highest peak at 537.6 eV, the median of seven published spectra, which span 1.1 eV. Lines are Gaussians, 1 eV wide at half height, and there are no vibrations or excitations of a second electron. Everything is for 528 to 548 eV. The edge is where the cross-section first reaches 0.25 Mb, the mean energy is weighted by it, and a peak is a maximum that stands out by 3% of the highest. An initial-state shift is the depth of r²SCAN's 1s level with no hole, less the mean in the perfect cell. For that, the levels of the half of the atoms that lie furthest from the defect are aligned with the perfect cell's. The O is the hydroxyl's, or at a vacancy the one within 4 Å whose level the vacancy changes most, up or down. It's compared with the O at the same site of the perfect film. A film's spectrum would be the mean over all its O. The initial-state shifts aren't corrected for the charged defect's periodic images or background. In, Ga and Zn count as bonded to O within 2.65, 2.35 and 2.5 Å, and to H within 2.45, 2.2 and 2.25, and H to O within 1.3. At three sites in r²SCAN with a whole hole, a 3×3×3 mesh in place of the four k-points changed the cross-section by 1% on average, and moved the edge and peaks by at most 0.1 eV, though a faint peak can come or go. No larger cell was tried, and no second code has repeated a spectrum. Six measured peaks of crystalline β-Ga₂O₃, In₂O₃ and Mg(OH)₂ were compared with our nearest ones. On the scale that we had fixed beforehand, from the highest peaks of ZnO and MgO, r²SCAN's with a whole hole were 1.0 eV off on average, or 30% of the peaks' spacing, which misses our bar of 15%. That matched different peaks of MgO, so after seeing the spectra we set the scale here on ZnO alone. On it the miss is 0.5 eV (15%) with a whole hole in either functional, which is no fresh test. Half a hole does as well on the oxides, but gives no separate first peak in the hydroxide. The heights weren't checked, and we found no measured spectrum of a film like these or of a defect."], "members": [{"member": "cell 1, site 108, O 134 (In3)", "r²SCAN, whole hole": 532.93, "r²SCAN, half a hole": 533.24, "LAK, whole hole": 532.86}, {"member": "cell 1, site 110, O 95 (In2Zn)", "r²SCAN, whole hole": 533.44, "r²SCAN, half a hole": 533.39, "LAK, whole hole": 533.54}, {"member": "cell 1, site 118, O 137 (In2Zn)", "r²SCAN, whole hole": 533.3, "r²SCAN, half a hole": 533.43, "LAK, whole hole": 533.29}, {"member": "cell 1, site 163, O 152 (InZn2)", "r²SCAN, whole hole": 533.7, "r²SCAN, half a hole": 533.76, "LAK, whole hole": 533.82}, {"member": "cell 2, site 113, O 108 (In3)", "note": "Its form lies over another that a wider search found at its site.", "r²SCAN, whole hole": 532.72, "r²SCAN, half a hole": 532.54}, {"member": "cell 2, site 113, from a later search, O 89 (InGaZn)", "note": "Its form leaves a lasting rearrangement of the film.", "r²SCAN, whole hole": 533.79, "r²SCAN, half a hole": 533.79, "LAK, whole hole": 533.86}, {"member": "cell 2, site 135, O 79 (InGaZn)", "r²SCAN, whole hole": 533.89, "r²SCAN, half a hole": 533.97, "LAK, whole hole": 533.94}, {"member": "cell 2, site 151, O 122 (GaZn)", "note": "Its form leaves a lasting rearrangement of the film.", "r²SCAN, whole hole": 533.63, "r²SCAN, half a hole": 534.35, "LAK, whole hole": 533.45}, {"member": "cell 2, site 94, O 94 (In2)"}, {"member": "cell 3, site 105, O 135 (In2Zn)", "note": "Its form leaves a lasting rearrangement of the film.", "r²SCAN, whole hole": 532.78, "r²SCAN, half a hole": 532.89, "LAK, whole hole": 532.74}, {"member": "cell 3, site 114, O 114 (In2Zn)", "r²SCAN, whole hole": 533.25, "r²SCAN, half a hole": 533.18, "LAK, whole hole": 533.34}, {"member": "cell 3, site 125, O 91 (In2Ga)", "r²SCAN, whole hole": 533.8, "r²SCAN, half a hole": 533.76, "LAK, whole hole": 533.9}, {"member": "cell 3, site 164, O 131 (In3)", "r²SCAN, half a hole": 532.71, "LAK, whole hole": 532.92}, {"member": "cell 4, site 101, O 85 (In2Zn)", "note": "Its form relaxes to another structure in HSE06.", "r²SCAN, whole hole": 533.12, "r²SCAN, half a hole": 532.97, "LAK, whole hole": 533.17}, {"member": "cell 4, site 110, O 88 (In3)", "note": "Its form leaves a lasting rearrangement of the film.", "r²SCAN, whole hole": 532.94, "r²SCAN, half a hole": 532.9, "LAK, whole hole": 533.02}, {"member": "cell 4, site 115, O 115 (In2Zn)", "r²SCAN, whole hole": 533.24, "r²SCAN, half a hole": 533.15, "LAK, whole hole": 533.28}, {"member": "cell 4, site 84, O 133 (In3)", "r²SCAN, whole hole": 533.79, "r²SCAN, half a hole": 533.75, "LAK, whole hole": 533.89}, {"member": "cell 5, site 160, O 126 (InGa)", "note": "Its form leaves a lasting rearrangement of the film.", "r²SCAN, whole hole": 533.62, "r²SCAN, half a hole": 533.65, "LAK, whole hole": 533.7}, {"member": "cell 5, site 82, O 119 (In3)", "r²SCAN, whole hole": 533.06, "r²SCAN, half a hole": 532.97, "LAK, whole hole": 533.13}, {"member": "cell 5, site 83, O 122 (In2Zn)", "note": "Its form lies over another that a wider search found at its site.", "r²SCAN, whole hole": 533.14, "r²SCAN, half a hole": 533.06, "LAK, whole hole": 533.22}, {"member": "cell 5, site 89, O 93 (In3Zn)", "r²SCAN, whole hole": 533.41, "r²SCAN, half a hole": 533.38, "LAK, whole hole": 533.5}, {"member": "cell 6, site 122, O 127 (In2Zn)", "note": "Its form leaves a lasting rearrangement of the film. Its form relaxes to another structure in HSE06.", "r²SCAN, whole hole": 533.5, "r²SCAN, half a hole": 533.46, "LAK, whole hole": 533.57}, {"member": "cell 6, site 130, O 130 (InZn)", "r²SCAN, whole hole": 532.98, "r²SCAN, half a hole": 532.86, "LAK, whole hole": 533.04}, {"member": "cell 6, site 143, O 125 (In3)", "r²SCAN, whole hole": 532.39, "r²SCAN, half a hole": 532.26, "LAK, whole hole": 532.47}, {"member": "cell 6, site 78, O 166 (Zn3)", "r²SCAN, whole hole": 533.97, "r²SCAN, half a hole": 534.01, "LAK, whole hole": 533.99}]}, {"quantity": "the mean energy of a hydroxyl's O at charge +1, in eV", "methods_and_checks": ["Plane-wave PAW DFT in VASP 6.6.1, with the potentials In_d, Ga_d_GW, Zn, O and H, at 450 eV, in a periodic amorphous cell of about 72 metal atoms, made self-consistent at the one k-point (¼, ¼, ¼). Each run begins with a rough one in PBEsol, which in a charged cell gives a BRMIX warning, as it starts from neutral atoms. Every run is a single point at a structure that r²SCAN relaxed in our DFT code, in a cell that a learned potential had quenched. A defect's structure is a minimum from a search about one site. It needn't be the lowest there, nor its charge the stable one. The cell has one defect for about 100 O, and a uniform background cancels any charge. Its O are matched to the perfect film's by the least movement, which also names any vacant site, and a distance from the defect is from the nearest of that site and its H. The O K edge is the absorption of X-rays by one O's 1s electron, in the dipole approximation, as the mean of three polarisations. The cell is made self-consistent, without spin, with a whole 1s electron or half of one taken from that O and from the cell, in the meta-GGA r²SCAN or LAK. With that density held, the empty levels are found at four special k-points. A line's energy is its level, plus the cost in total energy of the whole hole in the same functional, plus one constant for each method, which puts crystalline ZnO's highest peak at 537.6 eV, the median of seven published spectra, which span 1.1 eV. Lines are Gaussians, 1 eV wide at half height, and there are no vibrations or excitations of a second electron. Everything is for 528 to 548 eV. The edge is where the cross-section first reaches 0.25 Mb, the mean energy is weighted by it, and a peak is a maximum that stands out by 3% of the highest. An initial-state shift is the depth of r²SCAN's 1s level with no hole, less the mean in the perfect cell. For that, the levels of the half of the atoms that lie furthest from the defect are aligned with the perfect cell's. The O is the hydroxyl's, or at a vacancy the one within 4 Å whose level the vacancy changes most, up or down. It's compared with the O at the same site of the perfect film. A film's spectrum would be the mean over all its O. The initial-state shifts aren't corrected for the charged defect's periodic images or background. In, Ga and Zn count as bonded to O within 2.65, 2.35 and 2.5 Å, and to H within 2.45, 2.2 and 2.25, and H to O within 1.3. At three sites in r²SCAN with a whole hole, a 3×3×3 mesh in place of the four k-points changed the cross-section by 1% on average, and moved the edge and peaks by at most 0.1 eV, though a faint peak can come or go. No larger cell was tried, and no second code has repeated a spectrum. Six measured peaks of crystalline β-Ga₂O₃, In₂O₃ and Mg(OH)₂ were compared with our nearest ones. On the scale that we had fixed beforehand, from the highest peaks of ZnO and MgO, r²SCAN's with a whole hole were 1.0 eV off on average, or 30% of the peaks' spacing, which misses our bar of 15%. That matched different peaks of MgO, so after seeing the spectra we set the scale here on ZnO alone. On it the miss is 0.5 eV (15%) with a whole hole in either functional, which is no fresh test. Half a hole does as well on the oxides, but gives no separate first peak in the hydroxide. The heights weren't checked, and we found no measured spectrum of a film like these or of a defect."], "members": [{"member": "cell 1, site 108, O 134 (In3)", "r²SCAN, whole hole": 539.55, "r²SCAN, half a hole": 540.06, "LAK, whole hole": 539.52}, {"member": "cell 1, site 110, O 95 (In2Zn)", "r²SCAN, whole hole": 539.19, "r²SCAN, half a hole": 539.77, "LAK, whole hole": 539.19}, {"member": "cell 1, site 118, O 137 (In2Zn)", "r²SCAN, whole hole": 538.85, "r²SCAN, half a hole": 539.49, "LAK, whole hole": 538.8}, {"member": "cell 1, site 163, O 152 (InZn2)", "r²SCAN, whole hole": 539.24, "r²SCAN, half a hole": 539.93, "LAK, whole hole": 539.28}, {"member": "cell 2, site 113, O 108 (In3)", "note": "Its form lies over another that a wider search found at its site.", "r²SCAN, whole hole": 538.89, "r²SCAN, half a hole": 539.35, "LAK, whole hole": 538.91}, {"member": "cell 2, site 113, from a later search, O 89 (InGaZn)", "note": "Its form leaves a lasting rearrangement of the film.", "r²SCAN, whole hole": 539.37, "r²SCAN, half a hole": 540.04, "LAK, whole hole": 539.38}, {"member": "cell 2, site 135, O 79 (InGaZn)", "r²SCAN, whole hole": 539.52, "r²SCAN, half a hole": 540.25, "LAK, whole hole": 539.54}, {"member": "cell 2, site 151, O 122 (GaZn)", "note": "Its form leaves a lasting rearrangement of the film.", "r²SCAN, whole hole": 539.4, "r²SCAN, half a hole": 540.23, "LAK, whole hole": 539.33}, {"member": "cell 2, site 94, O 94 (In2)"}, {"member": "cell 3, site 105, O 135 (In2Zn)", "note": "Its form leaves a lasting rearrangement of the film.", "r²SCAN, whole hole": 538.97, "r²SCAN, half a hole": 539.51, "LAK, whole hole": 538.91}, {"member": "cell 3, site 114, O 114 (In2Zn)", "r²SCAN, whole hole": 539.12, "r²SCAN, half a hole": 539.75, "LAK, whole hole": 539.12}, {"member": "cell 3, site 125, O 91 (In2Ga)", "r²SCAN, whole hole": 539.45, "r²SCAN, half a hole": 540.11, "LAK, whole hole": 539.48}, {"member": "cell 3, site 164, O 131 (In3)", "r²SCAN, whole hole": 539.56, "r²SCAN, half a hole": 540.06, "LAK, whole hole": 539.58}, {"member": "cell 4, site 101, O 85 (In2Zn)", "note": "Its form relaxes to another structure in HSE06.", "r²SCAN, whole hole": 539.52, "r²SCAN, half a hole": 540.16, "LAK, whole hole": 539.54}, {"member": "cell 4, site 110, O 88 (In3)", "note": "Its form leaves a lasting rearrangement of the film.", "r²SCAN, whole hole": 539.73, "r²SCAN, half a hole": 540.21, "LAK, whole hole": 539.75}, {"member": "cell 4, site 115, O 115 (In2Zn)", "r²SCAN, whole hole": 539.33, "r²SCAN, half a hole": 539.95, "LAK, whole hole": 539.32}, {"member": "cell 4, site 84, O 133 (In3)", "r²SCAN, whole hole": 539.26, "r²SCAN, half a hole": 539.95, "LAK, whole hole": 539.28}, {"member": "cell 5, site 160, O 126 (InGa)", "note": "Its form leaves a lasting rearrangement of the film.", "r²SCAN, whole hole": 539.52, "r²SCAN, half a hole": 540.18, "LAK, whole hole": 539.5}, {"member": "cell 5, site 82, O 119 (In3)", "r²SCAN, whole hole": 539.39, "r²SCAN, half a hole": 539.96, "LAK, whole hole": 539.4}, {"member": "cell 5, site 83, O 122 (In2Zn)", "note": "Its form lies over another that a wider search found at its site.", "r²SCAN, whole hole": 539.15, "r²SCAN, half a hole": 539.77, "LAK, whole hole": 539.19}, {"member": "cell 5, site 89, O 93 (In3Zn)", "r²SCAN, whole hole": 539.27, "r²SCAN, half a hole": 539.96, "LAK, whole hole": 539.3}, {"member": "cell 6, site 122, O 127 (In2Zn)", "note": "Its form leaves a lasting rearrangement of the film. Its form relaxes to another structure in HSE06.", "r²SCAN, whole hole": 539.5, "r²SCAN, half a hole": 540.14, "LAK, whole hole": 539.49}, {"member": "cell 6, site 130, O 130 (InZn)", "r²SCAN, whole hole": 539.36, "r²SCAN, half a hole": 539.88, "LAK, whole hole": 539.4}, {"member": "cell 6, site 143, O 125 (In3)", "r²SCAN, whole hole": 539.65, "r²SCAN, half a hole": 540.07, "LAK, whole hole": 539.68}, {"member": "cell 6, site 78, O 166 (Zn3)", "r²SCAN, whole hole": 539.47, "r²SCAN, half a hole": 540.12, "LAK, whole hole": 539.45}]}, {"quantity": "the change from the perfect film in the edge of a hydroxyl's O at charge +1, in eV", "methods_and_checks": ["Plane-wave PAW DFT in VASP 6.6.1, with the potentials In_d, Ga_d_GW, Zn, O and H, at 450 eV, in a periodic amorphous cell of about 72 metal atoms, made self-consistent at the one k-point (¼, ¼, ¼). Each run begins with a rough one in PBEsol, which in a charged cell gives a BRMIX warning, as it starts from neutral atoms. Every run is a single point at a structure that r²SCAN relaxed in our DFT code, in a cell that a learned potential had quenched. A defect's structure is a minimum from a search about one site. It needn't be the lowest there, nor its charge the stable one. The cell has one defect for about 100 O, and a uniform background cancels any charge. Its O are matched to the perfect film's by the least movement, which also names any vacant site, and a distance from the defect is from the nearest of that site and its H. The O K edge is the absorption of X-rays by one O's 1s electron, in the dipole approximation, as the mean of three polarisations. The cell is made self-consistent, without spin, with a whole 1s electron or half of one taken from that O and from the cell, in the meta-GGA r²SCAN or LAK. With that density held, the empty levels are found at four special k-points. A line's energy is its level, plus the cost in total energy of the whole hole in the same functional, plus one constant for each method, which puts crystalline ZnO's highest peak at 537.6 eV, the median of seven published spectra, which span 1.1 eV. Lines are Gaussians, 1 eV wide at half height, and there are no vibrations or excitations of a second electron. Everything is for 528 to 548 eV. The edge is where the cross-section first reaches 0.25 Mb, the mean energy is weighted by it, and a peak is a maximum that stands out by 3% of the highest. An initial-state shift is the depth of r²SCAN's 1s level with no hole, less the mean in the perfect cell. For that, the levels of the half of the atoms that lie furthest from the defect are aligned with the perfect cell's. The O is the hydroxyl's, or at a vacancy the one within 4 Å whose level the vacancy changes most, up or down. It's compared with the O at the same site of the perfect film. A film's spectrum would be the mean over all its O. The initial-state shifts aren't corrected for the charged defect's periodic images or background. In, Ga and Zn count as bonded to O within 2.65, 2.35 and 2.5 Å, and to H within 2.45, 2.2 and 2.25, and H to O within 1.3. At three sites in r²SCAN with a whole hole, a 3×3×3 mesh in place of the four k-points changed the cross-section by 1% on average, and moved the edge and peaks by at most 0.1 eV, though a faint peak can come or go. No larger cell was tried, and no second code has repeated a spectrum. Six measured peaks of crystalline β-Ga₂O₃, In₂O₃ and Mg(OH)₂ were compared with our nearest ones. On the scale that we had fixed beforehand, from the highest peaks of ZnO and MgO, r²SCAN's with a whole hole were 1.0 eV off on average, or 30% of the peaks' spacing, which misses our bar of 15%. That matched different peaks of MgO, so after seeing the spectra we set the scale here on ZnO alone. On it the miss is 0.5 eV (15%) with a whole hole in either functional, which is no fresh test. Half a hole does as well on the oxides, but gives no separate first peak in the hydroxide. The heights weren't checked, and we found no measured spectrum of a film like these or of a defect."], "members": [{"member": "cell 1, site 108, O 134 (In3)", "r²SCAN, whole hole": 1.87, "r²SCAN, half a hole": 2.3, "LAK, whole hole": 1.86}, {"member": "cell 1, site 110, O 95 (In2Zn)", "r²SCAN, whole hole": 2.26, "r²SCAN, half a hole": 2.35, "LAK, whole hole": 2.38}, {"member": "cell 1, site 118, O 137 (In2Zn)", "r²SCAN, whole hole": 1.61, "r²SCAN, half a hole": 1.92, "LAK, whole hole": 1.65}, {"member": "cell 1, site 163, O 152 (InZn2)", "r²SCAN, whole hole": 2.25, "r²SCAN, half a hole": 2.5, "LAK, whole hole": 2.38}, {"member": "cell 2, site 113, O 108 (In3)", "note": "Its form lies over another that a wider search found at its site.", "r²SCAN, whole hole": 1.45, "r²SCAN, half a hole": 1.48, "LAK, whole hole": 1.57}, {"member": "cell 2, site 113, from a later search, O 89 (InGaZn)", "note": "Its form leaves a lasting rearrangement of the film.", "r²SCAN, whole hole": 1.55, "r²SCAN, half a hole": 1.72, "LAK, whole hole": 1.67}, {"member": "cell 2, site 135, O 79 (InGaZn)", "r²SCAN, whole hole": 1.9, "r²SCAN, half a hole": 2.15, "LAK, whole hole": 2.02}, {"member": "cell 2, site 151, O 122 (GaZn)", "note": "Its form leaves a lasting rearrangement of the film.", "r²SCAN, whole hole": 1.53, "r²SCAN, half a hole": 2.27, "LAK, whole hole": 1.47}, {"member": "cell 2, site 94, O 94 (In2)"}, {"member": "cell 3, site 105, O 135 (In2Zn)", "note": "Its form leaves a lasting rearrangement of the film.", "r²SCAN, whole hole": 1.93, "r²SCAN, half a hole": 2.32, "LAK, whole hole": 1.97}, {"member": "cell 3, site 114, O 114 (In2Zn)", "r²SCAN, whole hole": 1.85, "r²SCAN, half a hole": 1.98, "LAK, whole hole": 1.99}, {"member": "cell 3, site 125, O 91 (In2Ga)", "r²SCAN, whole hole": 1.78, "r²SCAN, half a hole": 1.88, "LAK, whole hole": 1.91}, {"member": "cell 3, site 164, O 131 (In3)", "r²SCAN, whole hole": 1.39, "r²SCAN, half a hole": 1.36, "LAK, whole hole": 1.51}, {"member": "cell 4, site 101, O 85 (In2Zn)", "note": "Its form relaxes to another structure in HSE06.", "r²SCAN, whole hole": 2.13, "r²SCAN, half a hole": 2.26, "LAK, whole hole": 2.25}, {"member": "cell 4, site 110, O 88 (In3)", "note": "Its form leaves a lasting rearrangement of the film.", "r²SCAN, whole hole": 1.69, "r²SCAN, half a hole": 1.83, "LAK, whole hole": 1.87}, {"member": "cell 4, site 115, O 115 (In2Zn)", "r²SCAN, whole hole": 1.85, "r²SCAN, half a hole": 1.95, "LAK, whole hole": 1.99}, {"member": "cell 4, site 84, O 133 (In3)", "r²SCAN, whole hole": 2.24, "r²SCAN, half a hole": 2.41, "LAK, whole hole": 2.35}, {"member": "cell 5, site 160, O 126 (InGa)", "note": "Its form leaves a lasting rearrangement of the film.", "r²SCAN, whole hole": 1.94, "r²SCAN, half a hole": 2.21, "LAK, whole hole": 2.03}, {"member": "cell 5, site 82, O 119 (In3)", "r²SCAN, whole hole": 1.86, "r²SCAN, half a hole": 1.88, "LAK, whole hole": 1.97}, {"member": "cell 5, site 83, O 122 (In2Zn)", "note": "Its form lies over another that a wider search found at its site.", "r²SCAN, whole hole": 1.91, "r²SCAN, half a hole": 1.99, "LAK, whole hole": 2.07}, {"member": "cell 5, site 89, O 93 (In3Zn)", "r²SCAN, whole hole": 2.13, "r²SCAN, half a hole": 2.3, "LAK, whole hole": 2.24}, {"member": "cell 6, site 122, O 127 (In2Zn)", "note": "Its form leaves a lasting rearrangement of the film. Its form relaxes to another structure in HSE06.", "r²SCAN, whole hole": 1.81, "r²SCAN, half a hole": 1.95, "LAK, whole hole": 1.93}, {"member": "cell 6, site 130, O 130 (InZn)", "r²SCAN, whole hole": 1.75, "r²SCAN, half a hole": 1.86, "LAK, whole hole": 1.86}, {"member": "cell 6, site 143, O 125 (In3)", "r²SCAN, whole hole": 1.39, "r²SCAN, half a hole": 1.42, "LAK, whole hole": 1.54}, {"member": "cell 6, site 78, O 166 (Zn3)", "r²SCAN, whole hole": 2.15, "r²SCAN, half a hole": 2.21, "LAK, whole hole": 2.25}]}, {"quantity": "the change from the perfect film in the mean energy of a hydroxyl's O at charge +1, in eV", "methods_and_checks": ["Plane-wave PAW DFT in VASP 6.6.1, with the potentials In_d, Ga_d_GW, Zn, O and H, at 450 eV, in a periodic amorphous cell of about 72 metal atoms, made self-consistent at the one k-point (¼, ¼, ¼). Each run begins with a rough one in PBEsol, which in a charged cell gives a BRMIX warning, as it starts from neutral atoms. Every run is a single point at a structure that r²SCAN relaxed in our DFT code, in a cell that a learned potential had quenched. A defect's structure is a minimum from a search about one site. It needn't be the lowest there, nor its charge the stable one. The cell has one defect for about 100 O, and a uniform background cancels any charge. Its O are matched to the perfect film's by the least movement, which also names any vacant site, and a distance from the defect is from the nearest of that site and its H. The O K edge is the absorption of X-rays by one O's 1s electron, in the dipole approximation, as the mean of three polarisations. The cell is made self-consistent, without spin, with a whole 1s electron or half of one taken from that O and from the cell, in the meta-GGA r²SCAN or LAK. With that density held, the empty levels are found at four special k-points. A line's energy is its level, plus the cost in total energy of the whole hole in the same functional, plus one constant for each method, which puts crystalline ZnO's highest peak at 537.6 eV, the median of seven published spectra, which span 1.1 eV. Lines are Gaussians, 1 eV wide at half height, and there are no vibrations or excitations of a second electron. Everything is for 528 to 548 eV. The edge is where the cross-section first reaches 0.25 Mb, the mean energy is weighted by it, and a peak is a maximum that stands out by 3% of the highest. An initial-state shift is the depth of r²SCAN's 1s level with no hole, less the mean in the perfect cell. For that, the levels of the half of the atoms that lie furthest from the defect are aligned with the perfect cell's. The O is the hydroxyl's, or at a vacancy the one within 4 Å whose level the vacancy changes most, up or down. It's compared with the O at the same site of the perfect film. A film's spectrum would be the mean over all its O. The initial-state shifts aren't corrected for the charged defect's periodic images or background. In, Ga and Zn count as bonded to O within 2.65, 2.35 and 2.5 Å, and to H within 2.45, 2.2 and 2.25, and H to O within 1.3. At three sites in r²SCAN with a whole hole, a 3×3×3 mesh in place of the four k-points changed the cross-section by 1% on average, and moved the edge and peaks by at most 0.1 eV, though a faint peak can come or go. No larger cell was tried, and no second code has repeated a spectrum. Six measured peaks of crystalline β-Ga₂O₃, In₂O₃ and Mg(OH)₂ were compared with our nearest ones. On the scale that we had fixed beforehand, from the highest peaks of ZnO and MgO, r²SCAN's with a whole hole were 1.0 eV off on average, or 30% of the peaks' spacing, which misses our bar of 15%. That matched different peaks of MgO, so after seeing the spectra we set the scale here on ZnO alone. On it the miss is 0.5 eV (15%) with a whole hole in either functional, which is no fresh test. Half a hole does as well on the oxides, but gives no separate first peak in the hydroxide. The heights weren't checked, and we found no measured spectrum of a film like these or of a defect."], "members": [{"member": "cell 1, site 108, O 134 (In3)", "r²SCAN, whole hole": 1.0, "r²SCAN, half a hole": 1.46, "LAK, whole hole": 0.96}, {"member": "cell 1, site 110, O 95 (In2Zn)", "r²SCAN, whole hole": 0.99, "r²SCAN, half a hole": 1.46, "LAK, whole hole": 1.04}, {"member": "cell 1, site 118, O 137 (In2Zn)", "r²SCAN, whole hole": 0.31, "r²SCAN, half a hole": 0.78, "LAK, whole hole": 0.31}, {"member": "cell 1, site 163, O 152 (InZn2)", "r²SCAN, whole hole": 1.13, "LAK, whole hole": 1.19}, {"member": "cell 2, site 113, O 108 (In3)", "note": "Its form lies over another that a wider search found at its site.", "r²SCAN, whole hole": 1.27, "r²SCAN, half a hole": 1.69, "LAK, whole hole": 1.31}, {"member": "cell 2, site 113, from a later search, O 89 (InGaZn)", "note": "Its form leaves a lasting rearrangement of the film.", "r²SCAN, whole hole": 1.07, "r²SCAN, half a hole": 1.45, "LAK, whole hole": 1.1}, {"member": "cell 2, site 135, O 79 (InGaZn)", "r²SCAN, whole hole": 0.81, "r²SCAN, half a hole": 1.18, "LAK, whole hole": 0.88}, {"member": "cell 2, site 151, O 122 (GaZn)", "note": "Its form leaves a lasting rearrangement of the film.", "r²SCAN, whole hole": 0.84, "r²SCAN, half a hole": 1.35, "LAK, whole hole": 0.84}, {"member": "cell 2, site 94, O 94 (In2)"}, {"member": "cell 3, site 105, O 135 (In2Zn)", "note": "Its form leaves a lasting rearrangement of the film.", "r²SCAN, whole hole": 0.75, "r²SCAN, half a hole": 1.27, "LAK, whole hole": 0.71}, {"member": "cell 3, site 114, O 114 (In2Zn)", "r²SCAN, whole hole": 0.94, "r²SCAN, half a hole": 1.42, "LAK, whole hole": 0.97}, {"member": "cell 3, site 125, O 91 (In2Ga)", "r²SCAN, whole hole": 1.23, "r²SCAN, half a hole": 1.63, "LAK, whole hole": 1.27}, {"member": "cell 3, site 164, O 131 (In3)", "r²SCAN, whole hole": 1.16, "r²SCAN, half a hole": 1.53, "LAK, whole hole": 1.2}, {"member": "cell 4, site 101, O 85 (In2Zn)", "note": "Its form relaxes to another structure in HSE06.", "r²SCAN, whole hole": 0.83, "r²SCAN, half a hole": 1.33, "LAK, whole hole": 0.88}, {"member": "cell 4, site 110, O 88 (In3)", "note": "Its form leaves a lasting rearrangement of the film.", "r²SCAN, whole hole": 1.23, "r²SCAN, half a hole": 1.57, "LAK, whole hole": 1.25}, {"member": "cell 4, site 115, O 115 (In2Zn)", "r²SCAN, whole hole": 0.86, "r²SCAN, half a hole": 1.31, "LAK, whole hole": 0.91}, {"member": "cell 4, site 84, O 133 (In3)", "r²SCAN, whole hole": 0.92, "r²SCAN, half a hole": 1.43, "LAK, whole hole": 0.97}, {"member": "cell 5, site 160, O 126 (InGa)", "note": "Its form leaves a lasting rearrangement of the film.", "r²SCAN, whole hole": 1.32, "r²SCAN, half a hole": 1.77, "LAK, whole hole": 1.33}, {"member": "cell 5, site 82, O 119 (In3)", "r²SCAN, whole hole": 1.19, "r²SCAN, half a hole": 1.61, "LAK, whole hole": 1.23}, {"member": "cell 5, site 83, O 122 (In2Zn)", "note": "Its form lies over another that a wider search found at its site.", "r²SCAN, whole hole": 0.9, "r²SCAN, half a hole": 1.36, "LAK, whole hole": 0.98}, {"member": "cell 5, site 89, O 93 (In3Zn)", "r²SCAN, whole hole": 0.99, "r²SCAN, half a hole": 1.47, "LAK, whole hole": 1.01}, {"member": "cell 6, site 122, O 127 (In2Zn)", "note": "Its form leaves a lasting rearrangement of the film. Its form relaxes to another structure in HSE06.", "r²SCAN, whole hole": 0.86, "r²SCAN, half a hole": 1.28, "LAK, whole hole": 0.87}, {"member": "cell 6, site 130, O 130 (InZn)", "r²SCAN, whole hole": 1.46, "r²SCAN, half a hole": 1.99, "LAK, whole hole": 1.51}, {"member": "cell 6, site 143, O 125 (In3)", "r²SCAN, whole hole": 1.38, "r²SCAN, half a hole": 1.82, "LAK, whole hole": 1.43}, {"member": "cell 6, site 78, O 166 (Zn3)", "r²SCAN, whole hole": 0.97, "r²SCAN, half a hole": 1.45, "LAK, whole hole": 1.03}]}]}